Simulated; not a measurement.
{"formula": "Li2Sn(BO3)2", "space_group": "P-3", "property": "band gap", "method": {"name": "HSE06, without phonons or spin–orbit coupling, but for the values that name the coupling", "program": "dft", "known_error": "In our tests on crystals other than halides to which it gave 4 to 6 eV, HSE06 missed 14 measured band gaps by 0.4 eV on average, nearly always too narrow, and 28 edges of absorption by as much, either way."}, "notes": ["The change that spin–orbit coupling makes to the gap is from HSE06 made self-consistent with it."], "structure": {"cell": {"a": 4.822, "c": 5.608}, "sites": [["Li", "2d", "1/3", "2/3", 0.3206], ["Sn", "1a", 0, 0, 0], ["B", "2d", "1/3", "2/3", 0.793], ["O", "6g", 0.0582, 0.3729, 0.7852]], "relaxed_in": "r²SCAN+rVV10", "starting_structure": "a calculated one from the Alexandria database"}, "values": {"band_gap_eV": 5.73, "gap_type": "indirect", "valence_top_at": "M", "conduction_bottom_at": "Γ", "least_direct_gap_eV": 6.11, "least_direct_gap_at": "Γ", "band_gap_with_spin_orbit_eV": 5.74, "least_direct_gap_with_spin_orbit_eV": 6.1}, "ground_state": {"method": "r²SCAN+rVV10", "program": "dft", "energy_above_hull_meV_per_atom": 72, "band_gap_eV": 4.55, "band_gap_with_spin_orbit_eV": 4.55, "magnetic_order": "none"}, "run_times": {"this_property": ["HSE06 single point (11 atoms, 4×4×4 k-mesh): 7 s on 16 vCPUs (Intel Xeon).", "HSE06 single point with band energies (11 atoms, 36 k-points, bands at 1 k-point): 10 s on 16 vCPUs (Intel Xeon).", "HSE06+SOC single point with band energies (11 atoms, 36 k-points, bands at 1 k-point): 61 s on 16 vCPUs (Intel Xeon).", "Together these used 21 vCPU-minutes."]}}